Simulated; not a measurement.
{"formula": "La2SiO4(CN2)", "space_group": "P2_1/c", "property": "dielectric response", "method": {"name": "r²SCAN perturbation theory, at 0 K", "program": "dft", "known_error": "In our tests against measurements, in r²SCAN, electronic permittivities of main-group and closed-shell compounds were typically 4% too high (65 crystals), and static ones under 20 were 4% off (85, mostly measured at room temperature)."}, "notes": ["The indices and the reflectance, at normal incidence, hold well below the gap and above the vibrations, and the polarisability is by Clausius and Mossotti's relation. A single permittivity is a mean over directions, and the single index and the reflectance follow from the mean electronic permittivity. The principal indices are listed lowest first, and the birefringence is their spread.", "Tensors have x along a and y in the plane of a and b, and a Born tensor is that of the atom at its site's listed position, with a row for each direction of the field. An element's sites are numbered in the structure's order.", "The listed frequencies are harmonic, at Γ and transverse, with each degenerate set given once. Stability away from Γ wasn't calculated.", "The remaining notes are on the crystal's structure and ground state.", "The gap in r²SCAN is typically 20 to 30% too narrow, by our tests."], "structure": {"cell": {"a": 6.521, "b": 12.83, "c": 6.663, "beta": 105.29}, "sites": [["La", "4e", 0.0296, 0.1455, 0.3288], ["La", "4e", 0.4128, 0.5987, 0.7188], ["Si", "4e", 0.0919, 0.0994, 0.811], ["C", "4e", 0.4736, 0.6524, 0.2337], ["O", "4e", 0.0246, 0.6656, 0.5425], ["O", "4e", 0.1062, 0.5517, 0.8704], ["O", "4e", 0.222, 0.18, 0.7022], ["O", "4e", 0.2536, 0.007, 0.9122], ["N", "4e", 0.3708, 0.7048, 0.3266], ["N", "4e", 0.4261, 0.0982, 0.3593]], "relaxed_in": "r²SCAN", "starting_structure": "a calculated one from the Materials Project"}, "values": {"static_permittivity": 15.4, "electronic_permittivity": 3.87, "ionic_permittivity": 11.5, "refractive_index": 1.97, "principal_refractive_indices": [1.896, 1.961, 2.045], "birefringence": 0.149, "reflectance_below_the_gap": 0.106, "electronic_polarisability_Å3_per_formula_unit": 15.7, "static_permittivity_tensor": [[15.3, 0, 0], [0, 17.1, 0], [0, 0, 13.7]], "electronic_permittivity_tensor": [[4.05, 0, -0.25], [0, 3.85, 0], [-0.25, 0, 3.73]], "born_charges_e": [{"site": "La1", "mean": 4.21, "tensor": [[4.22, -0.23, 0.19], [0.28, 4.04, -0.01], [-0.23, 0.16, 4.39]]}, {"site": "La2", "mean": 4.16, "tensor": [[4.2, 0.45, -0.02], [0.15, 4.19, 0.47], [0.24, 0, 4.07]]}, {"site": "Si", "mean": 2.93, "tensor": [[3.15, -0.26, -0.01], [-0.21, 2.89, 0.11], [-0.18, 0.04, 2.75]]}, {"site": "C", "mean": 1.59, "tensor": [[2.33, -2.0, -1.76], [-1.86, 1.51, 1.35], [-1.46, 1.21, 0.92]]}, {"site": "O1", "mean": -2.21, "tensor": [[-2.07, -0.08, 0.28], [-0.04, -2.05, 0.09], [0.44, 0.17, -2.51]]}, {"site": "O2", "mean": -2.14, "tensor": [[-2.31, 0.02, 0.13], [0.06, -2.07, 0.05], [0.13, 0.15, -2.03]]}, {"site": "O3", "mean": -2.11, "tensor": [[-2.3, 0.11, 0.04], [0.04, -1.91, 0.14], [0.03, 0.12, -2.11]]}, {"site": "O4", "mean": -2.05, "tensor": [[-1.98, 0.35, -0.41], [0.22, -2.18, 0.55], [-0.33, 0.48, -2.0]]}, {"site": "N1", "mean": -2.14, "tensor": [[-2.58, 0.76, 0.74], [0.78, -2.24, -0.4], [0.69, -0.36, -1.61]]}, {"site": "N2", "mean": -2.23, "tensor": [[-2.67, -0.85, 0.83], [-0.86, -2.16, 0.53], [0.68, 0.42, -1.88]]}], "infrared_active_frequencies_cm-1": [44, 65, 85, 98, 101, 113, 116, 119, 131, 138, 151, 167, 168, 188, 192, 205, 207, 211, 225, 227, 228, 237, 242, 248, 255, 263, 268, 282, 303, 316, 324, 386, 427, 434, 435, 483, 491, 500, 501, 541, 546, 669, 672, 681, 684, 851, 851, 885, 889, 926, 928, 976, 1003, 1300, 1301, 2034, 2042], "permittivity_that_each_adds": [0.34, 0.01, 0.69, 0.33, 0.04, 0.17, 0.31, 0.09, 0.46, 0.76, 0.87, 0.61, 0.0, 1.32, 1.74, 0.23, 0.87, 0.37, 0.38, 0.04, 0.04, 0.48, 0.02, 0.01, 0.24, 0.02, 0.11, 0.0, 0.03, 0.04, 0.0, 0.01, 0.01, 0.0, 0.01, 0.06, 0.11, 0.08, 0.02, 0.03, 0.04, 0.0, 0.02, 0.02, 0.01, 0.0, 0.0, 0.02, 0.11, 0.09, 0.02, 0.05, 0.04, 0.0, 0.0, 0.03, 0.07], "other_optical_frequencies_cm-1": [55, 65, 71, 78, 86, 104, 104, 115, 125, 132, 136, 138, 151, 160, 165, 178, 179, 184, 190, 211, 214, 227, 239, 241, 244, 258, 262, 266, 270, 287, 297, 302, 321, 327, 357, 375, 426, 448, 499, 506, 517, 524, 542, 562, 669, 672, 682, 688, 850, 851, 893, 898, 924, 934, 976, 980, 1301, 1301, 2034, 2067], "highest_polar_longitudinal_frequency_cm-1": 2098}, "ground_state": {"method": "r²SCAN", "program": "dft", "energy_above_hull_meV_per_atom": 0, "magnetic_order": "none"}, "notes_on_the_results": {"notes": ["Of the 11.5 that the ions add to the mean permittivity, 1.74 comes from the vibration at 192 cm⁻¹ (kinetic energy 55% O and 23% La) and 1.32 from that at 188 cm⁻¹ (41% O, 23% N and 23% La). The lowest vibration that adds 0.1 or more is at 44 cm⁻¹ (69% La and 16% O), and adds 0.34. The polar vibrations' mean frequency, weighted by what each adds and taken over inverse squares, is 135 cm⁻¹.", "The lowest optical vibration's kinetic energy is 69% La and 16% O, and the highest one's 71% C and 29% N.", "The structure's symmetry forbids piezoelectricity."]}, "run_times": {"this_property": ["r²SCAN DFPT Γ-point phonons, permittivity and Born charges with their ground state (40 atoms, 18 k-points, further k-points of its own for the field's response): 3.2 min on 16 vCPUs (Intel Xeon)."]}}